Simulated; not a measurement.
{"film": "Ir", "face": "Ir(211)", "precursor": "Ir(acac)3", "co_reactants": ["H2O"], "abbreviations": {"Hacac": "acetylacetone (enol), C5H8O2", "acac": "acetylacetonate, C5H7O2"}, "about": "A calculated cycle of thermal atomic layer deposition (ALD), in growth on one face of the film itself, so it says nothing of nucleation on another material. Its values are calculated, and use a measurement only where they say so. The precursor and the process may never have been tried, and volatility wasn't calculated. * marks an adsorbed species, (g) a gas and (s) a solid. Formulas show which atoms are joined, and no multiple bonds.", "caveat": "In rev-vdW-DF2's tests of this slab with Cl, CO and an adatom, a finer k-mesh than the energies' moved an energy of adsorption by up to 0.008 eV (0.4%), a wider cell (where the site was the same) by 0.009 eV (0.5%), and more held layers by 0.02 eV (1.2%), where the percentages are of those energies' mean size.", "series": ["Thermal ALD on Ir(211) with H2O, in which the metal's precursor changes", "Thermal ALD on Ir(211) from Ir(acac)3, in which the co-reactant changes", "Thermal ALD from Ir(acac)3 and H2O, in which the film or its face changes"], "conditions": "Ir(acac)3 at 10 Pa for 2 s, then H2O at 100 Pa for 10 s, each followed by 5 s in vacuum.", "method": {"slab": "The slab was cut from the crystal at rev-vdW-DF2's lattice (a = 3.859 Å), and is 8.5 Å thick, with its lowest 50% of atoms held. It has (111) terraces three atoms wide, between (100) steps.", "dft": "Plane-wave PAW DFT in our DFT code. Each adsorbed fragment and each step was calculated alone on a slab about 11 to 14 Å wide. Learned potentials proposed poses and paths, and rev-vdW-DF2 gave the structures and the adsorbates' harmonic vibrations. r²SCAN+rVV10, optB88-vdW and RPBE are single points on those. optB88-vdW is close kin to rev-vdW-DF2, so their agreement shows little. RPBE has no dispersion, and can leave a molecule unbound on those structures, which acts as a false barrier to its landing, so its kinetics means little for bulky precursors.", "network": "The steps were listed by rule: the loss of each ligand, the scissions of small fragments, chosen transfers of H and of ligands, and the ways to volatile products. A step outside that list may be faster. A metal complex or silane that any of our cycles doses is taken only in the pose in which it lands, even where a step makes it on the face. Some have a form that is lower by 0.2 to about 2 eV, so such a step can be far too slow. A larger ligand breaks down only by the one or two routes that a rough search with the learned potential PET-MAD found easiest, and takes H in one order. That choice matters: for one Ru precursor, adding other cycles' carbon fragments cut the growth 7 to 600 times, and the precursor's own deposition thousands of times.", "rates": "Harmonic transition-state theory, on the adsorbates' own modes less a saddle's lowest, with those under 50 cm⁻¹ raised to that, and ideal gases with their full entropy. There's no tunnelling, and equivalent paths count once. Diffusion and a molecule's landing in its adsorbed state are assumed to have no barrier. An atom joins or leaves a solid, with no barrier, as a bare adatom. On a flat face a lone one usually lies well above the solid, so the last ligand may leave more easily at a real step or island. A metal atom can also do so with one of the face's O, as at a kink, and in a further run with one halogen. Either can give etching, which may or may not be real. Where DFT's layers of a compound film's own elements, or of Al or Zn, gather into islands, atoms also pass straight between those and the solids, which can speed etching as well as growth, though a step's values are a lone adatom's. Other atoms first have to leave theirs.", "simulation": "Our own mean-field rate equations, with 15 sites a nm² and nothing fitted to measurements, ran from the clean face for up to 100 cycles. Residues can go on building up for thousands, so even a growth that isn't marked as still changing may later fall, or stop. By-products never return, one with a metal, Si or B but no C or H leaves no faster than its vapour pressure in that functional allows (where it isn't also a reactant, and the calculated solids and 100 Pa of O2 can make it up; RPBE's is often many powers of ten above the others', and can give false etching), and the face keeps its structure. In a cycle, residues stay on top and block the face, and a solid that their chemical potentials favour is only noted. The precursor was also run by itself, on the steps that all its cycles on this face share, and once more with its metal's carbides, nitrides, oxides and phosphides free to grow and one atomic layer of the film within reach. Any carbon of its own can also become graphite, with no barrier, in a third such run, and in no other. In those three its own O, and its N except on a nitride, are crowded as its other fragments are. No other solid has a surface of its own, so the model can miss the growth of an oxide that ends a real window. The cycles ended sooner only where they repeated exactly, or were very slow to integrate. Any others are marked as still changing if their deposit varied by over 5% plus 0.005 atoms a nm² in the last 30, unless they swing. A swing's mean can depend on the time steps. Bare foreign adatoms that are under 1e-20 a site name no solid, unless the face also holds islands of them, or bare carbon chains.", "crowding": "A fragment's binding weakens as in DFT's layers of it, or of one with the same two or more atoms other than H, and steeply beyond the densest, which a small cell can make too sharp for a large ligand. Any other, and NH3, is raised by the layer's spreading pressure times its van der Waals footprint, and if it's volatile by at most its binding. Any attraction in DFT's layers is left out, unless single atoms gather into islands. A gas with a calculated vapour pressure counts as volatile above 1e-4 Pa, a sharp switch that can itself start or stop the growth. Only this cycle's own layers lend their curves, so another cycle on this face may crowd the same fragment differently. A molecule that may lie on top of the layer takes almost no room, so one that evaporates slowly can pile up past a layer. A metal complex's saddle is raised as its reactants are, and any other by the mean of its two sides. There are no hydrogen bonds between unlike species, so NH3 and H2O are hindered too much. In 5678 of our rev-vdW-DF2 calculations of a fragment or a saddle in a layer of another, made after this rule was chosen, the mean rise was 0.52 eV, and 0.80 eV by this rule, whose mean error was 0.50 eV (77% of the rises' mean size). 40% of those layers were of O, CO, Cl or F, and 75% on pure metals. A full layer can jam, since a step's products need their whole size in it, which can give a false lack of growth. Growth can be very sensitive to those sizes: making one residue 7% smaller cut one cycle's a hundredfold, and giving fragments that differ only in H their own sizes, in place of one, moved some onsets by over 200 K, in several functionals alike. The model also assumes that H crowds only H, that bare metal atoms crowd only each other, that a co-reactant's own O, N, halogen, Si, B, Al or Zn species crowd only each other (but for O beside a halide or oxide precursor), and that all the rest crowd each other. In DFT's layers those groups do crowd each other. The assumption stands in for a real layer's defects and for reactions on top of it, so the groups' amounts can add up to more than a real face holds. One further run has a single group. Where a layer was calculated in two cells, and its lone fragment binds more strongly in the wider one than in the narrower, that gain is left out, as is any smaller repulsion."}, "checks_against_measurements": ["This model missed our pass mark against published processes (70% of each outcome right, and temperatures within 50 K, better than guessing their median and 75% in order). So did an earlier version, whose cases guided its changes. It ran at its own doses, on flat faces, and is fitted to no case, but wasn't built blind to any. Growth counted, self-limited or not, at any temperature that the paper tried, unless one foreign solid stayed favoured. The figures are rev-vdW-DF2's. Its new cases are too few for a pass. Of 6 processes that grew the metal, it grew it in 3, but all of those are just old cases with one more dose. In 6 that grew an oxide or a nitride, it grew no metal, but nothing else either. For 7 precursors, its temperatures of decomposition were a mean 219 K from the published ones (42% of the absolute temperature; +162 K with its sign), or 120 K (23%; +40 K) if their carbon can become graphite, against 85 K for guessing their median. Many of the published ones are only upper bounds, and one is disputed. On the old cases, which are no test of the changes, it grew the metal in 19 of the 24 that did (RPBE in 4, and rev-vdW-DF2 in 2 if every adsorbate crowds every other), and wrongly in 3 of the 11 that didn't. It was off by 78 K (16%; +58 K) in 18 lowest reported temperatures of growth, against 47 K for guessing, and by 267 K (50%; +255 K) in 8 of decomposition, or 126 K (24%; +37 K) with graphite, against 86 K. Temperatures outside 50 to 650 °C count as those ends, and without graphite 9 of the 15 precursors didn't decompose below 650 °C. Most of the processes that grew the metal burn the ligands of Ru, Rh or Ir, and none confirms the model's growth from a chloride, or of a silicide or an aluminide.", "Against the tabulated enthalpies of 26 whole reactions of 12 precursors (halides, carbonyls and RuO₄), for each molecule of precursor, the mean absolute error was 1.57 eV (47% of the mean size) in rev-vdW-DF2, 1.59 (47%) in r²SCAN+rVV10, 1.94 (57%) in optB88-vdW and 1.76 (52%) in RPBE. Every one was too far uphill in every method, so the methods' spread doesn't show this error. VASP repeated three of them in all but RPBE, and was a further 0.05 to 0.36 eV uphill (2% to 13% of the error). In rev-vdW-DF2, 93 differences between them of over 0.3 eV (5.1 on average) were 15% off, and 95% had the right sign. So rev-vdW-DF2 missed our pass mark (0.5 eV and 15%). For 3 that burn two precursors' ligands, the mean absolute error was 5.53 eV (8.9% of the mean size) in rev-vdW-DF2, 4.46 (7.1%) in r²SCAN+rVV10, 5.67 (9.1%) in optB88-vdW and 4.88 (7.8%) in RPBE. So rev-vdW-DF2 missed our pass mark (the same).", "Against 15 barriers of small molecules on Ru, Rh, Ir and NiAl, derived from measurements (three are those of functionals that match molecular beams, one of them RPBE), the mean absolute error was 0.41 eV (46% of the mean size) in rev-vdW-DF2, 0.50 (55%) in r²SCAN+rVV10, 0.35 (39%) in optB88-vdW and 0.16 (18%) in RPBE. On average rev-vdW-DF2 put the 7 from the gas 0.56 eV (77%) too low, the 5 splittings on the surface 0.29 eV (31%) too low and the 3 recombinations 0.28 eV (22%) too high. In rev-vdW-DF2, 29 differences between them of over 0.2 eV (0.87 on average) were 58% off, and 86% had the right sign. So rev-vdW-DF2 missed our pass mark (0.2 eV and 25%, with differences under 50% off and 85% right in sign). RPBE met it. Trends between faces are barely tested. No measured case had a halogen, a precursor or a large ligand, or was on Mo or a silicide.", "Against 9 binding energies of H, O and small molecules on Ru, Rh and Ir, derived from measurements, the mean absolute error was 0.33 eV (29% of the mean size) in rev-vdW-DF2, 0.49 (43%) in r²SCAN+rVV10, 0.33 (29%) in optB88-vdW and 0.29 (25%) in RPBE. In rev-vdW-DF2, all of them were too strong. RPBE's error is mostly that of NH₃ and two alkanes, which it binds too weakly or not at all. In rev-vdW-DF2, 7 differences between them of over 0.2 eV (0.61 on average) were 25% off, and 100% had the right sign. So rev-vdW-DF2 missed our pass mark (0.2 eV and 25%, with differences under 50% off and 85% right in sign). Trends between faces are barely tested. No measured case had a halogen, a precursor or a large ligand, or was on Mo or a compound."], "this_network": {"fragments": 59, "steps": {"with a saddle": 86, "with no saddle on their lowest proposed path": 2, "with an estimated top": 1}, "layers": 11}, "how_steps_are_given": "Each functional's list is the reaction energy and the barrier (electronic, in eV), and log10 of the rate constant per second at 200, 300 and 400 °C. All are for the bare face, and count from reactants that lie apart, so crowding changes them. A rate is the constant times each reactant's coverage, and a landing's is for one site at its dose's pressure. The bonds and the prefactor are rev-vdW-DF2's, and the prefactor goes with the electronic barrier at 300 °C. The lists of fastest steps rank only scissions, chosen transfers and desorption, and not additions or most other reverse steps, which may be faster.", "cycle": {"simulation": "rev-vdW-DF2's at 325 °C", "outcome": "self-limited growth", "its last cycle's balance for each Ir atom, to two figures, without traces but with side reactions, which an endless supply of gas can make huge": "Ir(acac)3(g) + 16 H2O(g) → Ir(s) + 6.6 CO2(g) + 8.4 CO(g) + 26 H2(g)", "route": "One closed route along that cycle's net flows, for one unit of Ir. Others run beside it, so its net reaction needn't be the balance.", "net": {"reaction": "Ir(acac)3(g) + 9 H2O(g) → Ir(s) + 15 CO(g) + 39/2 H2(g)", "electronic energy, and free energy at 200, 300 and 400 °C with each gas at 1 bar, in eV": {"rev-vdW-DF2": [23.99, 3.31, -0.04, -3.41], "r²SCAN+rVV10": [26.74, 6.05, 2.71, -0.67], "optB88-vdW": [22.8, 2.11, -1.23, -4.61], "RPBE": [20.56, -0.13, -3.47, -6.85]}, "agreement": "The functionals disagree on the sign at 300 °C, where they differ by up to 6.18 eV, or 332% of its mean size.", "by_other_methods": {"about": "Enthalpy at 298 K, partly from measurement. The gases and the solid's free atoms are in each method, in Gaussians, with rev-vdW-DF2's vibrations. The atoms condense by their elements' measured enthalpies of sublimation (CRC Handbook, 2000), and a compound forms from its elements in rev-vdW-DF2. It has no spin–orbit coupling, whose lowering of a heavy atom would put deposition further downhill. No rate or simulation uses it. Against the tabulated enthalpies of 12 reductions of gaseous halides and oxides by H₂, the mean absolute error was 0.46 eV (20% of the mean size) in ωB97M-V, 0.55 (23%) in ωB97M(2) and 0.35 (15%) in CCSD(T). So ωB97M-V missed our pass mark (0.5 eV and 15%). On the 26 reactions by which the slabs' methods were checked, the mean absolute error was 0.72 eV (21% of the mean size) in ωB97M-V, 0.85 (25%) in ωB97M(2) and 0.32 (9.4%) in CCSD(T). On the 3 that burn ligands, the mean absolute error was 1.68 eV (2.7% of the mean size) in ωB97M-V, 1.68 (2.7%) in ωB97M(2) and 0.32 (2.1%) in CCSD(T) (on the 1 that gave a value). No scored case had Rh or Ir.", "enthalpy_at_25_°C_eV": {"ωB97M-V": 17.18, "ωB97M(2)": 17.18}}}, "doses": [{"dose": "Ir(acac)3", "sum": "Ir(acac)3(g) + 9 O* → Ir(s) + 15 CO(g) + 21/2 H2(g)", "steps": [{"step": "Ir(acac)3(g) → Ir(acac)3*", "rev-vdW-DF2": [-3.22, 0.0, 3.6, 3.5, 3.5], "r²SCAN+rVV10": [-3.99, 0.0, 3.6, 3.5, 3.5], "optB88-vdW": [-3.32, 0.0, 3.6, 3.5, 3.5], "RPBE": [-0.34, 0.0, -1.5, -2.0, -2.4]}, {"step": "Ir(acac)3* → Ir(CH3C(O)CC(CH3)O)(acac)2* + H*", "rev-vdW-DF2": [-1.62, 0.65, 6.8, 7.7, 8.3], "r²SCAN+rVV10": [-1.89, 0.43, 9.2, 9.6, 10.0], "optB88-vdW": [-1.47, 0.77, 5.5, 6.7, 7.4], "RPBE": [-0.4, 1.73, -4.7, -1.8, 0.3], "bonds_at_the_saddle": "C–H 1.43 Å", "log10_prefactor": 13.4}, {"step": "Ir(CH3C(O)CC(CH3)O)(acac)2* → Ir(acac)2* + CH3C(O)CC(CH3)O*", "rev-vdW-DF2": [-2.15, 0.33, 10.1, 10.6, 10.9], "r²SCAN+rVV10": [-2.28, 0.32, 10.2, 10.7, 11.0], "optB88-vdW": [-1.93, 0.43, 9.0, 9.7, 10.2], "RPBE": [-2.61, 0.32, 10.1, 10.6, 11.0], "bonds_at_the_saddle": "Ir–O 3.10 Å", "log10_prefactor": 13.5}, {"step": "Ir(acac)2* → Ir(acac)* + acac*", "rev-vdW-DF2": [-0.45, 0.56, 7.2, 8.2, 9.0], "r²SCAN+rVV10": [-0.45, 0.6, 6.7, 7.8, 8.6], "optB88-vdW": [-0.4, 0.45, 8.3, 9.2, 9.8], "RPBE": [-0.79, 0.57, 7.0, 8.1, 8.8], "bonds_at_the_saddle": "Ir–O 3.47 Å", "log10_prefactor": 13.1}, {"step": "Ir(acac)* → Ir(CH3C(O)CC(CH3)O)* + H*", "rev-vdW-DF2": [-0.35, 0.76, 6.5, 7.7, 8.6], "r²SCAN+rVV10": [-0.42, 0.81, 5.9, 7.3, 8.2], "optB88-vdW": [-0.22, 0.8, 6.1, 7.4, 8.3], "RPBE": [-0.04, 0.56, 8.6, 9.5, 10.1], "bonds_at_the_saddle": "C–H 1.51 Å", "log10_prefactor": 14.4}, {"step": "Ir(CH3C(O)CC(CH3)O)* → Ir* + CH3C(O)CC(CH3)O*", "note": "Its lowest proposed path only rose, with no saddle, so the barrier is a lower bound for that path.", "rev-vdW-DF2": [-0.19, 0.52, 6.5, 7.5, 8.3], "r²SCAN+rVV10": [-0.13, 0.63, 5.4, 6.6, 7.5], "optB88-vdW": [-0.3, 0.39, 7.9, 8.7, 9.3], "RPBE": [-0.65, 0.05, 11.5, 11.7, 11.8], "log10_prefactor": 12.2}, {"step": "acac* → CH3C(O)CC(CH3)O* + H*", "rev-vdW-DF2": [-0.38, 0.55, 8.3, 9.2, 9.8], "r²SCAN+rVV10": [-0.44, 0.57, 8.1, 9.0, 9.7], "optB88-vdW": [-0.37, 0.57, 8.2, 9.1, 9.7], "RPBE": [-0.48, 0.51, 8.8, 9.6, 10.1], "bonds_at_the_saddle": "C–H 1.49 Å", "log10_prefactor": 14.1}, {"step": "CH3C(O)CC(CH3)O* → CH3C(O)CC(CH2)O* + H*", "times": "3", "rev-vdW-DF2": [-0.12, 0.86, 4.5, 5.8, 6.7], "r²SCAN+rVV10": [-0.32, 0.89, 4.1, 5.5, 6.5], "optB88-vdW": [0.01, 0.89, 4.2, 5.6, 6.6], "RPBE": [0.61, 1.15, 1.4, 3.2, 4.6], "bonds_at_the_saddle": "C–H 1.93 Å", "log10_prefactor": 13.4}, {"step": "CH3C(O)CC(CH2)O* → CH3C(O)CC(CH)O* + H*", "times": "3", "rev-vdW-DF2": [-0.3, 0.63, 7.4, 8.3, 9.0], "r²SCAN+rVV10": [-0.48, 0.54, 8.4, 9.1, 9.7], "optB88-vdW": [-0.16, 0.77, 5.9, 7.1, 8.0], "RPBE": [-0.13, 0.81, 5.5, 6.8, 7.7], "bonds_at_the_saddle": "C–H 1.43 Å", "log10_prefactor": 13.9}, {"step": "CH3C(O)CC(CH)O* → CH2C(O)CC(CH)O* + H*", "times": "3", "rev-vdW-DF2": [-0.44, 0.71, 6.0, 7.1, 7.9], "r²SCAN+rVV10": [-0.49, 0.65, 6.6, 7.6, 8.3], "optB88-vdW": [-0.41, 0.79, 5.1, 6.3, 7.2], "RPBE": [-0.4, 0.91, 3.8, 5.3, 6.3], "bonds_at_the_saddle": "C–H 1.37 Å", "log10_prefactor": 13.3}, {"step": "CH2C(O)CC(CH)O* → CH2C(O)CCO* + CH*", "times": "3", "rev-vdW-DF2": [-0.09, 1.33, 0.4, 2.8, 4.5], "r²SCAN+rVV10": [-0.07, 1.38, -0.2, 2.3, 4.1], "optB88-vdW": [-0.05, 1.35, 0.2, 2.6, 4.3], "RPBE": [-0.26, 1.31, 0.6, 3.0, 4.6], "bonds_at_the_saddle": "C–C 2.25 Å", "log10_prefactor": 14.5}, {"step": "CH2C(O)CCO* → CHC(O)CCO* + H*", "times": "3", "rev-vdW-DF2": [-0.11, 0.64, 8.2, 9.2, 9.9], "r²SCAN+rVV10": [-0.22, 0.67, 7.8, 8.9, 9.6], "optB88-vdW": [-0.02, 0.67, 7.8, 8.9, 9.6], "RPBE": [-0.21, 0.47, 10.0, 10.7, 11.2], "bonds_at_the_saddle": "C–H 1.48 Å", "log10_prefactor": 14.8}, {"step": "CHC(O)CCO* → CHC(C)O* + CO*", "times": "3", "rev-vdW-DF2": [-1.73, 0.51, 8.3, 9.2, 9.9], "r²SCAN+rVV10": [-1.87, 0.59, 7.5, 8.5, 9.3], "optB88-vdW": [-1.75, 0.46, 8.8, 9.6, 10.2], "RPBE": [-2.02, 0.45, 9.0, 9.8, 10.3], "bonds_at_the_saddle": "C–C 1.93 Å", "log10_prefactor": 13.7}, {"step": "CHC(C)O* → CCO* + CH*", "times": "3", "rev-vdW-DF2": [-0.02, 0.92, 4.3, 5.9, 7.1], "r²SCAN+rVV10": [-0.06, 0.97, 3.8, 5.5, 6.7], "optB88-vdW": [0.04, 0.9, 4.4, 6.1, 7.2], "RPBE": [0.0, 0.91, 4.3, 5.9, 7.1], "bonds_at_the_saddle": "C–C 2.20 Å", "log10_prefactor": 14.0}, {"step": "CCO* → CO* + C*", "times": "3", "rev-vdW-DF2": [-1.06, 0.35, 9.6, 10.2, 10.7], "r²SCAN+rVV10": [-1.23, 0.32, 9.9, 10.5, 10.9], "optB88-vdW": [-1.14, 0.31, 10.0, 10.6, 11.0], "RPBE": [-1.28, 0.14, 11.8, 12.0, 12.2], "bonds_at_the_saddle": "C–C 1.76 Å", "log10_prefactor": 13.3}, {"step": "CH* → C* + H*", "times": "6", "rev-vdW-DF2": [0.05, 0.94, 4.4, 6.0, 7.1], "r²SCAN+rVV10": [-0.08, 0.89, 4.9, 6.4, 7.4], "optB88-vdW": [0.09, 0.99, 3.9, 5.5, 6.7], "RPBE": [0.12, 0.99, 3.9, 5.5, 6.7], "bonds_at_the_saddle": "C–H 1.51 Å", "log10_prefactor": 14.2}, {"step": "C* + O* → CO*", "times": "9", "rev-vdW-DF2": [-0.77, 1.3, -0.9, 1.5, 3.2], "r²SCAN+rVV10": [-0.7, 1.4, -1.9, 0.7, 2.5], "optB88-vdW": [-0.83, 1.34, -1.3, 1.1, 2.9], "RPBE": [-1.08, 1.45, -2.5, 0.2, 2.1], "bonds_at_the_saddle": "C–O 1.97 Å", "log10_prefactor": 13.0}, {"step": "CO* → CO(g)", "times": "15", "rev-vdW-DF2": [2.45, 2.45, -9.7, -5.3, -2.3], "r²SCAN+rVV10": [2.71, 2.71, -12.5, -7.6, -4.2], "optB88-vdW": [2.4, 2.4, -9.1, -4.8, -1.9], "RPBE": [2.14, 2.14, -6.4, -2.6, 0.1], "log10_prefactor": 16.2}, {"step": "2 H* → H2*, with no saddle by assumption", "times": "21/2", "note": "Many starts of H2* fell apart as they relaxed on the learned potential PET-MAD, so the simulation lets it split and rejoin with no saddle, beside any path that has one. DFT didn't test that.", "reaction_energy_eV": {"rev-vdW-DF2": 1.48, "r²SCAN+rVV10": 1.76, "optB88-vdW": 1.35, "RPBE": 1.31}}, {"step": "H2* → H2(g)", "times": "21/2", "rev-vdW-DF2": [0.06, 0.06, 11.6, 11.6, 11.5], "r²SCAN+rVV10": [0.07, 0.07, 11.5, 11.5, 11.4], "optB88-vdW": [0.07, 0.07, 11.4, 11.4, 11.4], "RPBE": [-0.02, 0.0, 12.4, 12.2, 12.1], "log10_prefactor": 12.1}, {"step": "Ir* → Ir(s)", "reaction_energy_eV": {"rev-vdW-DF2": -0.52, "r²SCAN+rVV10": -0.51, "optB88-vdW": -0.49, "RPBE": -0.47}}]}, {"dose": "H2O", "sum": "9 H2O(g) → 9 H2(g) + 9 O*", "steps": [{"step": "H2O(g) → H2O*", "times": "9", "rev-vdW-DF2": [-0.72, 0.0, 5.3, 5.2, 5.2], "r²SCAN+rVV10": [-0.9, 0.0, 5.3, 5.2, 5.2], "optB88-vdW": [-0.71, 0.0, 5.3, 5.2, 5.2], "RPBE": [-0.29, 0.0, 5.3, 5.2, 5.2]}, {"step": "H2* → H2(g)", "times": "9", "values": "as above"}, {"step": "H2O* + O* → 2 OH*", "times": "9", "rev-vdW-DF2": [-0.44, 0.33, 9.3, 9.7, 10.0], "r²SCAN+rVV10": [-0.52, 0.4, 8.5, 9.1, 9.4], "optB88-vdW": [-0.45, 0.33, 9.2, 9.6, 9.9], "RPBE": [-0.38, 0.28, 9.8, 10.1, 10.3], "bonds_at_the_saddle": "O–H 1.16 Å, H–O 1.27 Å", "log10_prefactor": 12.6}, {"step": "OH* → H* + O*", "times": "18", "rev-vdW-DF2": [-0.29, 0.95, 4.5, 5.9, 7.0], "r²SCAN+rVV10": [-0.32, 0.99, 4.1, 5.6, 6.7], "optB88-vdW": [-0.26, 1.01, 3.9, 5.4, 6.5], "RPBE": [-0.27, 1.06, 3.2, 4.9, 6.1], "bonds_at_the_saddle": "O–H 1.39 Å", "log10_prefactor": 14.3}, {"step": "2 H* → H2*, with no saddle by assumption", "times": "9", "values": "as above"}]}]}, "competing_reactions": {"fastest_steps_of_each_reactant_and_ligand": {"Ir(acac)3*": [{"step": "Ir(acac)3* → Ir(CH3C(O)CC(CH3)O)(acac)2* + H*", "values": "as above"}, {"step": "Ir(acac)3* → Ir(acac)2* + acac*", "note": "Its top is the highest of several saddles.", "rev-vdW-DF2": [-3.38, 1.22, 1.1, 3.3, 4.9], "r²SCAN+rVV10": [-3.73, 1.22, 1.1, 3.3, 4.9], "optB88-vdW": [-3.03, 1.21, 1.3, 3.4, 4.9], "RPBE": [-2.54, 1.51, -2.0, 0.7, 2.7], "bonds_at_the_saddle": "Ir–O 2.03 Å", "log10_prefactor": 14.0}, {"step": "Ir(acac)3* + H* → Ir(acac)2* + Hacac*", "note": "Its top isn't a converged saddle, but is held where a learned potential's was.", "rev-vdW-DF2": [-2.79, 2.12, -7.9, -4.0, -1.3], "r²SCAN+rVV10": [-3.06, 2.26, -9.3, -5.2, -2.3], "optB88-vdW": [-2.45, 2.12, -7.8, -3.9, -1.2], "RPBE": [-1.86, 2.52, -12.1, -7.5, -4.3], "log10_prefactor": 14.7}, {"step": "Ir(acac)3* → Ir(acac)3(g)", "rev-vdW-DF2": [3.22, 3.22, -12.7, -6.7, -2.6], "r²SCAN+rVV10": [3.99, 3.99, -20.8, -13.5, -8.3], "optB88-vdW": [3.32, 3.32, -13.8, -7.6, -3.3], "RPBE": [0.34, 0.34, 13.0, 13.1, 13.1], "log10_prefactor": 21.6}], "H2O*": [{"step": "acac* + H2O* → Hacac* + OH*", "rev-vdW-DF2": [-0.14, 0.28, 9.7, 10.0, 10.3], "r²SCAN+rVV10": [-0.18, 0.31, 9.3, 9.8, 10.0], "optB88-vdW": [-0.14, 0.22, 10.3, 10.6, 10.7], "RPBE": [0.02, 0.39, 8.5, 9.1, 9.5], "bonds_at_the_saddle": "O–H 1.27 Å, O–H 1.16 Å", "log10_prefactor": 12.5}, {"step": "H2O* + O* → 2 OH*", "values": "as above"}, {"step": "H2O* → H2O(g)", "rev-vdW-DF2": [0.72, 0.72, 7.8, 9.0, 9.7], "r²SCAN+rVV10": [0.9, 0.9, 5.9, 7.4, 8.4], "optB88-vdW": [0.71, 0.71, 8.0, 9.1, 9.8], "RPBE": [0.29, 0.29, 12.4, 12.8, 13.0], "log10_prefactor": 15.3}], "acac*": [{"step": "acac* + H2O* → Hacac* + OH*", "values": "as above"}, {"step": "acac* → CH3C(O)CC(CH3)O* + H*", "values": "as above"}, {"step": "acac* → CH3C(CH)O* + CH3CO*", "rev-vdW-DF2": [-0.55, 0.65, 6.5, 7.7, 8.5], "r²SCAN+rVV10": [-0.6, 0.68, 6.2, 7.4, 8.3], "optB88-vdW": [-0.56, 0.64, 6.7, 7.8, 8.6], "RPBE": [-0.72, 0.66, 6.5, 7.6, 8.5], "bonds_at_the_saddle": "C–C 2.10 Å", "log10_prefactor": 13.4}]}, "the_precursor_alone": {"about": "One dose and purge of the precursor on the clean face at 400 °C, in rev-vdW-DF2's simulation.", "gases_given_off_less_taken_up_per_nm2": {"H2(g)": 8.7, "CO(g)": 5.0, "Ir(acac)3(g)": -0.83}, "left_on_each_nm2": {"C2*": 3.7}, "one_of_its_routes": "Ir(acac)3(g) → Ir(s) + 6 CO(g) + 21/2 H2(g) + 9/2 C2*", "steps": [{"step": "Ir(acac)3(g) → Ir(acac)3*", "values": "as above"}, {"step": "Ir(acac)3* → Ir(CH3C(O)CC(CH3)O)(acac)2* + H*", "values": "as above"}, {"step": "Ir(CH3C(O)CC(CH3)O)(acac)2* → Ir(acac)2* + CH3C(O)CC(CH3)O*", "values": "as above"}, {"step": "Ir(acac)2* → Ir(acac)* + acac*", "values": "as above"}, {"step": "Ir(acac)* → Ir(CH3C(O)CC(CH3)O)* + H*", "values": "as above"}, {"step": "Ir(CH3C(O)CC(CH3)O)* → Ir* + CH3C(O)CC(CH3)O*", "values": "as above"}, {"step": "acac* → CH3C(O)CC(CH3)O* + H*", "values": "as above"}, {"step": "CH3C(O)CC(CH3)O* → CH3C(O)CC(CH2)O* + H*", "times": "3", "values": "as above"}, {"step": "CH3C(O)CC(CH2)O* → CH3C(O)CC(CH)O* + H*", "times": "3", "values": "as above"}, {"step": "CH3C(O)CC(CH)O* → CH2C(O)CC(CH)O* + H*", "times": "3", "values": "as above"}, {"step": "CH2C(O)CC(CH)O* → CH2C(O)CCO* + CH*", "times": "3", "values": "as above"}, {"step": "CH2C(O)CCO* → CHC(O)CCO* + H*", "times": "3", "values": "as above"}, {"step": "CHC(O)CCO* → CHC(C)O* + CO*", "times": "3", "values": "as above"}, {"step": "CHC(C)O* → CCO* + CH*", "times": "3", "values": "as above"}, {"step": "CCO* → CO* + C*", "times": "3", "values": "as above"}, {"step": "CO* → CO(g)", "times": "6", "values": "as above"}, {"step": "CH* → C* + H*", "times": "3/2", "values": "as above"}, {"step": "CH* + C* → CHC*", "times": "9/2", "rev-vdW-DF2": [-0.23, 1.12, 1.4, 3.5, 4.9], "r²SCAN+rVV10": [-0.16, 1.18, 0.8, 3.0, 4.5], "optB88-vdW": [-0.19, 1.12, 1.4, 3.4, 4.9], "RPBE": [-0.15, 1.17, 0.9, 3.0, 4.5], "bonds_at_the_saddle": "C–C 2.28 Å", "log10_prefactor": 13.3}, {"step": "CHC* → C2* + H*", "times": "9/2", "rev-vdW-DF2": [0.2, 1.07, 3.0, 4.9, 6.1], "r²SCAN+rVV10": [0.09, 1.04, 3.3, 5.1, 6.3], "optB88-vdW": [0.26, 1.13, 2.4, 4.3, 5.7], "RPBE": [0.26, 1.14, 2.4, 4.3, 5.6], "bonds_at_the_saddle": "C–H 1.53 Å", "log10_prefactor": 14.3}, {"step": "2 H* → H2*, with no saddle by assumption", "times": "21/2", "values": "as above"}, {"step": "H2* → H2(g)", "times": "21/2", "values": "as above"}, {"step": "Ir* → Ir(s)", "values": "as above"}]}, "by_thermodynamics": {"about": "Each reactant's most favourable overall reaction by itself or with the film, whatever its rate, among the calculated solids and this network's gases, by rev-vdW-DF2's free energy at 300 °C.", "Ir(acac)3": {"reaction": "Ir(acac)3(g) → Ir(s) + 27/4 C(s) + 3 CO2(g) + 21/4 CH4(g)", "electronic energy, and free energy at 200, 300 and 400 °C with each gas at 1 bar, in eV": {"rev-vdW-DF2": [-4.68, -9.81, -10.78, -11.72], "r²SCAN+rVV10": [-4.52, -9.65, -10.61, -11.55], "optB88-vdW": [-4.56, -9.69, -10.65, -11.59], "RPBE": [-5.51, -10.64, -11.61, -12.55]}, "agreement": "The functionals agree on the sign at 300 °C, where they differ by up to 1.00 eV, or 9% of its mean size."}, "H2O": "none"}, "decomposition_in_the_gas": {"method": "Single points in Gaussian bases in our DFT code, on PBE0-D3(BJ) structures, for the single steps that a search with the learned potential OrbMol-v2 found likeliest. Saddles have transition-state theory's rates, and bonds that break without one a ceiling, from rejoining at every collision. The rates are for 10 Pa of the vapour in 100 Pa of N2, and are forward ones alone, so less is lost where the products rejoin. Surfaces, chains and routes of several steps aren't counted, and can be far faster. Against 5 measured rates of silanes' and aluminium alkyls' eliminations at high pressure, the rates were off by a mean factor of 18.1 in ωB97M-V, 19.8 in PBE0-D3(BJ) and 86.0 in r²SCAN-D4. As free-energy barriers, in ωB97M-V, 8 differences between them of over 0.2 eV (0.68 on average) were 29% off, and 100% had the right sign. So ωB97M-V missed our pass mark (tenfold, with differences under 50% off and 85% right in sign). No transition metal's rate was checked, nor the slowing at low pressure. These rates aren't in the simulation.", "Ir(acac)3": {"fastest_at_400_°C": "Ir(acac)3 → Ir(acac)2 + acac", "log10 of a ceiling on the calculated channels' forward rate per second at 200, 300 and 400 °C": {"ωB97M-V": [-12.3, -6.2, -2.0], "PBE0-D3(BJ)": [-11.5, -5.6, -1.4], "r²SCAN-D4": [-12.6, -6.5, -2.2], "ωB97M(2)": [-14.3, -7.9, -3.4]}}, "H2O": {"fastest_at_400_°C": "H2O → OH + H", "log10 of a ceiling on the calculated channels' forward rate per second at 200, 300 and 400 °C": {"ωB97M-V": [-45.4, -36.0, -29.4], "PBE0-D3(BJ)": [-44.1, -35.0, -28.5], "r²SCAN-D4": [-44.1, -34.9, -28.5], "ωB97M(2)": [-45.7, -36.3, -29.6], "CCSD(T)": [-45.7, -36.3, -29.6]}}}}, "simulated_growth": {"about": "Simulated every 25 °C. Growth is the metal's atoms a nm² in the last cycle, and counts from 0.15. It's unlimited, as in chemical vapour deposition, if it's over 30 or if a dose of the precursor by itself still deposits over a quarter as much after 200 to 1,900 s of it, on the shared steps, which lack any traps or routes that this cycle's add. That deposit may then still be changing, by tenfold or more. What one reactant deposits otherwise is named at about that share, and etching is a net loss of the metal. Such rates assume an endless supply of gas. Self-limited growth needn't be saturated, since the cycle may clear the residues that stop a reactant by itself. A window is where growth is self-limited, the metal's share of the deposit is within 9 at.% of the film's, the precursor doesn't go on depositing with its residues, and no foreign solid is named. One is named only if it's favoured at the end of every dose (in unlimited growth, of the precursor's), among the elements and the incomplete set of compounds, nearly all binary, that were calculated. The face also has to hold over one atom a nm² of each of its foreign elements, even if only in whole ligands, so a solid may be favoured within a window too. Of several, the one that gains most for each of its atoms is named, though another may be more stable. All four functionals put every checked deposition from a halide, a carbonyl or RuO4 too far uphill, by about half of its enthalpy's mean size, so a lack of growth, or etching, may be false even where they agree.", "doubt": "In the model all sites are alike, and each fragment and top has the best place that was found, so on this face every site can act as the step's edge, and the terraces have no paths of their own. The precursor's carbon has no sink in the model's main runs, so any that stays shuts the face, and limits the growth by assumption. A lack of deposition by the precursor alone, or a window's upper end, is therefore no sign that it's stable. In the other limit, if its carbon can also become graphite with no barrier, which may be too easy, the precursor alone first goes on depositing at 250 °C in rev-vdW-DF2. Only bare C atoms and chains become graphite, so any other fragments can jam the face, and delay that by over 100 K.", "rev-vdW-DF2": {"outcomes": {"50 to 175 °C": "no growth of Ir, with solid C favoured", "200 °C": "self-limited growth, with solid C favoured", "225 to 650 °C": "self-limited growth"}, "°C": [100, 150, 200, 250, 300, 350, 400], "Ir in a cycle": [0.0081, 0.069, 0.18, 0.83, 1.0, 1.2, 1.2], "Ir from the precursor alone, with no sink for its carbon": [0, 0, 0, 0, 0, 0, 0], "Ir from the precursor alone, if its residues can form solids, and its carbon graphite, with no barrier": [0, 0, 0.024, 0.55, 4.5, 26, 120], "still_changing_in_the_last_cycle": "150 °C", "earlier_cycles_that_did_grow_where_the_last_doesn't,_if_ten_or_more": {"150 °C": 21}, "C left in broken ligands by its first dose": [14, 14, 12, 8.1, 7.8, 7.7, 7.5], "at_175_°C_where_the_cycles_give_no_growth": {"left_on_each_nm2": {"H*": 4.2, "O*": 2.9, "CHC*": 2.6, "C2*": 1.2}, "most_limiting_step": "C2* + O* → CCO*, in the dose and purge of H2O. Its barrier on the bare face is 2.06 eV. Made ten times faster both ways, it raises the growth a few cycles later from 0.077 to 0.16, the most of 32 tried that pile up no residue. Over the last 20 of 200 more cycles the mean growth is 0.16 with that haste, and 0.077 without."}}, "r²SCAN+rVV10": {"outcomes": {"50 to 175 °C": "no growth of Ir, with solid C favoured", "200 to 225 °C": "self-limited growth, with solid C favoured", "250 to 650 °C": "self-limited growth"}, "°C": [100, 150, 200, 250, 300, 350, 400], "Ir in a cycle": [0, 0.024, 0.19, 0.76, 1.1, 1.4, 1.5], "Ir from the precursor alone, with no sink for its carbon": [0, 0, 0, 0, 0, 0, 0], "Ir from the precursor alone, if its residues can form solids, and its carbon graphite, with no barrier": [0, 0, 0.011, 0.15, 1.6, 13, 79], "C left in broken ligands by its first dose": [12, 14, 14, 12, 9.7, 11, 11], "at_175_°C_where_the_cycles_give_no_growth": {"left_on_each_nm2": {"CO*": 7.7, "H*": 4.0, "O*": 3.5, "C2*": 0.28}, "most_limiting_step": "CO* + O* → CO2*, in the dose and purge of H2O. Its barrier on the bare face is 1.81 eV. Made ten times faster both ways, it raises the growth a few cycles later from 0.093 to 0.21, the most of 32 tried that pile up no residue. Over the last 20 of 200 more cycles the mean growth is 0.14 with that haste, and 0.093 without."}}, "optB88-vdW": {"outcomes": {"50 to 175 °C": "no growth of Ir, with solid C favoured", "200 °C": "self-limited growth, with solid C favoured", "225 to 650 °C": "self-limited growth"}, "°C": [100, 150, 200, 250, 300, 350, 400], "Ir in a cycle": [0, 0.026, 0.26, 0.89, 1.1, 1.2, 1.2], "Ir from the precursor alone, with no sink for its carbon": [0, 0, 0, 0, 0, 0, 0], "Ir from the precursor alone, if its residues can form solids, and its carbon graphite, with no barrier": [0, 0.0056, 0.042, 0.84, 7.5, 50, 230], "C left in broken ligands by its first dose": [14, 14, 12, 8.3, 8.0, 7.7, 7.4], "at_175_°C_where_the_cycles_give_no_growth": {"left_on_each_nm2": {"O*": 3.1, "CHC*": 2.4, "H*": 2.3, "CH3C(CH)O*": 1.2}, "most_limiting_step": "H2* → H2(g), in the dose and purge of H2O. Its barrier on the bare face is 0.07 eV. Made ten times faster both ways, it raises the growth a few cycles later from 0.1 to 0.2, the most of 31 tried that pile up no residue. Over the last 20 of 200 more cycles the mean growth is 0.2 with that haste, and 0.1 without."}}, "RPBE": {"outcomes": {"50 to 650 °C": "no growth of Ir"}, "°C": [100, 150, 200, 250, 300, 350, 400], "Ir in a cycle": [0, 0, 0, 0, 0, 0, 0], "Ir from the precursor alone, with no sink for its carbon": [0, 0, 0, 0, 0, 0, 0], "Ir from the precursor alone, if its residues can form solids, and its carbon graphite, with no barrier": [0, 0, 0, 0, 0, 0, 0], "C left in broken ligands by its first dose": [0, 0, 0, 0, 0, 0, 0], "at_400_°C_where_the_cycles_give_no_growth": {"left_on_each_nm2": {"O*": 3.7}}}, "rev-vdW-DF2, if every adsorbate crowds every other": {"50 to 250 °C": "no growth of Ir, with solid C favoured", "275 °C": "self-limited growth", "300 to 550 °C": "no growth of Ir", "575 to 650 °C": "self-limited growth"}}, "one_simulated_cycle": {"about": "Cycle 3 of rev-vdW-DF2's simulation at 325 °C, on each nm². Only the largest amounts are given.", "doses": [{"dose": "Ir(acac)3", "gases_given_off_less_taken_up": {"H2(g)": 9.7, "CO(g)": 9.2, "H2O(g)": 1.8, "Ir(acac)3(g)": -1.1, "CO2(g)": 0.11}, "left_after_its_purge": {"C2*": 3.6, "O*": 0.23}}, {"dose": "H2O", "gases_given_off_less_taken_up": {"H2(g)": 19, "H2O(g)": -19, "CO2(g)": 7.1, "CO(g)": 0.053}, "left_after_its_purge": {"O*": 4.9}}]}, "simulated_window_up_to_400_°C": {"rev-vdW-DF2": "225 to 400 °C", "r²SCAN+rVV10": "250 to 400 °C", "optB88-vdW": "225 to 400 °C", "RPBE": "none", "agreement": "The functionals disagree on whether there is one.", "rev-vdW-DF2, if every adsorbate crowds every other": "275 °C", "what the precursor's own deposition leaves of each window if its carbon can also become graphite with no barrier": {"rev-vdW-DF2": "225 °C", "r²SCAN+rVV10": "250 °C", "optB88-vdW": "none"}, "caveat": "Within rev-vdW-DF2's window, a long dose of the precursor by itself favours solid C. It might go on decomposing on that solid, which the model can't show, so a real window may end far lower.", "solids_within_a_cycle": "At 325 °C rev-vdW-DF2 favours solid C after Ir(acac)3, by 0.64 eV an atom. The model keeps such atoms on top, for another dose to remove, so a real film may be less pure, or that solid.", "self-limited growth, without the window's other conditions": {"rev-vdW-DF2": "200 to 400 °C", "r²SCAN+rVV10": "200 to 400 °C", "optB88-vdW": "200 to 400 °C", "RPBE": "none"}}}